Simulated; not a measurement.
{"formula": "Y2Rh3Sb", "space_group": "P6_3/mmc", "property": "Mössbauer parameters", "of": {"nucleus": "121Sb"}, "method": {"name": "r²SCAN", "program": "dft", "known_error": "In our tests its isomer shifts missed 16 measured ones by 0.5 mm/s on average, and its quadrupole couplings missed 83 measured ones of various elements, three of them Sb's, by 10% in the median."}, "notes": ["The parameters are for atoms at rest. Velocities are for the γ ray of 37.13 keV. The coupling is eQVzz, for the ground level's tabulated quadrupole moment Q of −543 mb (Stone, IAEA, INDC(NDS)-0833, 2021).", "The isomer shift is against InSb, from the density at the nucleus by a straight line that is fitted to the measured shifts of 16 sites. In our tests that line put InSb itself at +0.47 mm/s, and not at zero. How well it ranks similar crystals hasn't been tested.", "Spin–orbit coupling is left out, which can move the gradients at and beside Sb. In our tests it moved some heavy elements' by next to nothing, and Bi's in Bi₂Se₃ by over half."], "caution": "Some of these results are doubtful; see the notes after them.", "structure": {"cell": {"a": 5.602, "c": 8.326}, "sites": [["Y", "4f", "1/3", "2/3", 0.0625], ["Rh", "6h", 0.8269, 0.6538, 0.25], ["Sb", "2a", 0, 0, 0]], "relaxed_in": "r²SCAN", "starting_structure": "a calculated one from the Alexandria database"}, "values": {"sites": {"Sb": {"isomer_shift_mm_per_s": 2.66, "quadrupole_coupling_mm_per_s": 1.04, "Vzz_1e21_V_per_m2": -2.38, "asymmetry": 0, "Vzz_axis": "along c"}}}, "ground_state": {"method": "r²SCAN", "program": "dft", "energy_above_hull_meV_per_atom": 36, "magnetic_order": "none"}, "notes_on_the_results": {"notes": ["At Sb, a coarser mesh of k-points changes the quadrupole coupling by 0.06 mm/s.", "By Löwdin's projections, Sb's valence shell holds 1.44 s and 3.46 p electrons, of which the p orbital along the axis of Vzz holds 1.14 electrons, and the two across it 1.16 each on average. These counts move charge from anions to cations, so they compare only between sites with like neighbours, and to about 0.03 electron. In our tests an imbalance of under 0.2 electron followed the gradient poorly. In a few test crystals an s electron was worth about −19 mm/s of shift, and a p electron +1."]}, "run_times": {"this_property": ["r²SCAN single point with electric field gradients (12 atoms, 1,152 k-points): 12 s on 16 vCPUs (AMD EPYC).", "r²SCAN single point with electric field gradients (12 atoms, 486 k-points): 24 s on 4 vCPUs (AMD EPYC).", "r²SCAN single point (12 atoms, 486 k-points): 27 s on 4 vCPUs (AMD EPYC).", "Together these used 6.6 vCPU-minutes."]}}